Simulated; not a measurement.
{"formula": "CsAgCu2I4", "space_group": "I222", "property": "electric field gradients and quadrupole couplings", "method": {"name": "r²SCAN+rVV10", "program": "dft", "known_error": "In our tests on 74 crystals, 83 quadrupole couplings of various elements lay typically 10% from the measured ones, and within 25% four times in five, though small ones can be far off."}, "notes": ["The gradients are for atoms at rest. Vzz is the tensor's principal value of largest size. A coupling is the size of eQVzz/h, for the isotope's tabulated quadrupole moment Q (Stone, IAEA, INDC(NDS)-0833, 2021).", "Spin–orbit coupling is left out, which can move the gradients at and beside I. In our tests it moved some heavy elements' by next to nothing, and Bi's in Bi₂Se₃ by over half.", "The remaining notes are on the crystal's structure and ground state.", "r²SCAN binds monovalent Cu in halides too weakly against divalent Cu and the metal, by 0.3 to 0.5 eV for each Cu atom in our tests against measurement. So it makes the real CuCl, CuBr and CuI unstable, and halides with less Cu too stable.", "r²SCAN+rVV10 puts Cu's and Ag's filled d levels too high, so such a compound's gap is typically 1 to 2 eV too narrow, and can close."], "caution": "Some of these results are doubtful; see the notes after them.", "structure": {"cell": {"a": 7.305, "b": 8.994, "c": 9.102}, "sites": [["Cs", "2a", 0, 0, 0], ["Ag", "2c", 0, 0, 0.5], ["Cu", "4j", 0, 0.5, 0.1379], ["I", "8k", 0.2469, 0.1736, 0.3281]], "relaxed_in": "r²SCAN+rVV10", "starting_structure": "a calculated one from the Alexandria database"}, "values": {"sites": {"Cs": {"Vzz_1e21_V_per_m2": 2.92, "asymmetry": 0.16, "isotope": "133Cs", "quadrupole_coupling_size_MHz": 0.242, "highest_NQR_line_MHz": 0.052}, "Ag": {"Vzz_1e21_V_per_m2": -1.48, "asymmetry": 0.09}, "Cu": {"Vzz_1e21_V_per_m2": -6.89, "asymmetry": 0.05, "Vzz_axis": "towards a neighbouring I", "isotope": "63Cu", "quadrupole_coupling_size_MHz": 36.7, "highest_NQR_line_MHz": 18.3}, "I": {"Vzz_1e21_V_per_m2": -23.5, "asymmetry": 0.95, "isotope": "127I", "quadrupole_coupling_size_MHz": 391, "highest_NQR_line_MHz": 104}}}, "ground_state": {"method": "r²SCAN+rVV10", "program": "dft", "energy_above_hull_meV_per_atom": 75, "magnetic_order": "none"}, "notes_on_the_results": {"notes": ["Among the atoms of Cu, Vzz lies along 2 different directions.", "By Löwdin's projections, Cu's d orbitals hold 9.86 electrons, and dxy + dx²−y² − (dxz + dyz)/2 − dz² is +0.10, with z along the axis of Vzz. These counts move charge from anions to cations, so they compare only between sites with like neighbours, and to about 0.03 electron. A positive imbalance makes Vzz more positive, but uneven p orbitals, which aren't counted, often outweigh it.", "Where the asymmetry is near 1, Vzz's sign and axis say little."]}, "run_times": {"this_property": ["r²SCAN+rVV10 single point with electric field gradients (8 atoms, 5×5×5 k-mesh): 64 s on 4 vCPUs (Intel Xeon).", "r²SCAN+rVV10 single point (8 atoms, 5×5×5 k-mesh): 77 s on 4 vCPUs (Intel Xeon).", "Together these used 9.4 vCPU-minutes."]}}